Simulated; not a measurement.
{"formula": "Cs2LiNiBr6", "space_group": "P-3m1", "property": "band gap", "method": {"name": "HSE06, without phonons or spin–orbit coupling", "program": "dft", "known_error": "In our tests HSE06 and r²SCAN disagreed on which magnets are half-metals, as on Co₂MnSi and Co₂FeSi, and we have no test of one spin's gap against measurement."}, "notes": ["HSE06 exaggerates a metal's splitting of the spins, and can make a half-metal of one that really has no such gap, or no moments.", "The calculation keeps the crystal's symmetry, so it could miss a gap that needs orbitals or charges to order, or atoms to pair.", "The remaining notes are on the crystal's structure and ground state.", "r²SCAN+U+rVV10 can choose the wrong magnetic order, or give one to a crystal that really has none."], "caution": "The crystal's structure or ground state is in some doubt; see the notes after the results.", "structure": {"cell": {"a": 7.34, "c": 6.355}, "sites": [["Cs", "2d", "1/3", "2/3", 0.2468], ["Li", "1a", 0, 0, 0], ["Ni", "1b", 0, 0, 0.5], ["Br", "6i", 0.1613, 0.8387, 0.7308]], "relaxed_in": "r²SCAN+U+rVV10 (U = 2.4 eV on Ni)", "starting_structure": "a calculated one from the Alexandria database"}, "values": {"band_gap_eV": 0.0, "gap_of_one_spin_eV": 3.17, "sizes_of_the_largest_moments_within_atomic_spheres_μB": {"Ni": 1.43}}, "ground_state": {"method": "r²SCAN+U+rVV10", "program": "dft", "energy_above_hull_meV_per_atom": 50, "band_gap_eV": 0.0, "magnetic_order": "ferromagnetic", "kind_of_order_is_decided_in_this_method": false}, "notes_on_the_results": {"notes": ["The valence and conduction bands overlap, by at least 0.50 eV.", "It is a half-metal in HSE06: the minority spin has a gap of 3.17 eV, with the Fermi level about 0.4 eV above the gap's lower edge.", "In r²SCAN+U+rVV10 it isn't a half-metal.", "The remaining notes are on the crystal's structure and ground state.", "The magnetic order is undecided, since the lowest states are too close to rank with confidence.", "The crystal comes out as a metal with its U, which suits insulators: a U favours moments, and an order of charges or orbitals that would open a gap can be missed."]}, "run_times": {"this_property": ["HSE06 single point with band energies (10 atoms, 80 k-points, bands at 9 k-points, spin-polarised): 2.7 min on 16 vCPUs (Intel Xeon).", "HSE06 single point with band energies (10 atoms, 80 k-points, bands at 9 k-points, spin-polarised): 85 s on 32 vCPUs (Intel Xeon).", "PBEsol+U single point, 2 runs (10 atoms, 9 k-points, spin-polarised): 6 to 7 s each on 4 vCPUs (Intel Xeon).", "PBEsol+U search for the lowest filling of the orbitals (10 atoms, 9 k-points, spin-polarised, light settings): 9 s on 4 vCPUs (Intel Xeon).", "Together these used 89 vCPU-minutes."]}}